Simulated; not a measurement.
{"formula": "InSe", "space_group": "Pmmn", "property": "phonon spectrum", "method": {"name": "harmonic phonons by finite displacements in r²SCAN+rVV10", "program": "The DFT code for the forces and phonopy 4.13 for the interpolation, with our own scripts for the force constants and sums", "known_error": "In our tests on crystals that r²SCAN makes metals without moments, the entropy at 298 K was typically 2% from the measured one and at worst 13% too low (13 crystals), the highest optical frequency at Γ, without any longitudinal shift, typically 4% and at worst 14% (14), and the zone's boundary wasn't tested."}, "notes": ["The force constants are from frozen waves at 8 distinct wavevectors, on a superlattice that is at least 8 Å across. The softest waves were calculated again with more k-points.", "The electrons are smeared by 0.15 eV, which weakens any anomaly that comes from the Fermi surface.", "The sums over the modes are given whether or not the crystal survives to each temperature, and leave out anharmonicity, thermal expansion and the electrons' part.", "The k-points can move a metal's low modes far: in our tests a denser mesh raised one by half in one metal, and made a large imaginary one real in another.", "An instability that the Fermi surface causes between the calculated wavevectors could be missed, as could a weak one to a uniform strain.", "The Debye temperature is that of a Debye spectrum with the same mean frequency, and can lie far from the usual one, which rests on the sound waves.", "Wavevectors q are in the reciprocal axes of the conventional cell."], "caution": "Some of these results are doubtful; see the notes after them.", "structure": {"origin_choice": 2, "cell": {"a": 4.088, "b": 14.727, "c": 5.464}, "sites": [["In", "2a", 0.25, 0.25, 0.2205], ["In", "4e", 0.25, 0.5467, 0.3324], ["Se", "2b", 0.25, 0.75, 0.4835], ["Se", "4e", 0.25, 0.1013, 0.9763]], "relaxed_in": "r²SCAN+rVV10", "starting_structure": "a calculated one from the Alexandria database"}, "values": {"has_imaginary_modes": false, "highest_frequency_cm-1": 240, "optical_frequencies_at_gamma_cm-1": [28, 32, 37, 38, 38, 42, 60, 64, 64, 73, 74, 77, 96, 102, 103, 120, 123, 125, 134, 136, 137, 143, 149, 150, 150, 186, 191, 195, 196, 215, 219, 228, 240], "frequencies_at_zone_boundary_cm-1": {"q = (0, 1/2, 0)": [18, 18, 22, 22, 35, 35, 41, 41, 41, 41, 62, 62, 73, 73, 87, 87, 106, 106, 122, 122, 123, 123, 137, 137, 146, 146, 150, 150, 189, 189, 195, 195, 219, 219, 232, 232], "q = (0, 0, 1/2)": [18, 29, 31, 32, 36, 38, 39, 47, 58, 61, 64, 66, 67, 68, 76, 83, 98, 104, 110, 116, 122, 138, 140, 140, 141, 147, 149, 161, 191, 194, 195, 195, 216, 222, 222, 229], "q = (1/2, 0, 1/2)": [23, 23, 35, 35, 49, 49, 53, 53, 53, 53, 71, 71, 82, 82, 87, 87, 111, 111, 123, 123, 125, 125, 136, 136, 154, 154, 154, 154, 194, 194, 200, 200, 215, 215, 224, 224], "q = (1/2, 1/2, 0)": [24, 24, 36, 36, 54, 54, 57, 57, 66, 66, 74, 74, 76, 76, 91, 91, 102, 102, 103, 103, 128, 128, 142, 142, 161, 161, 162, 162, 195, 195, 202, 202, 214, 214, 226, 226], "q = (1/2, 1/2, 1/2)": [24, 24, 35, 35, 44, 44, 54, 54, 56, 56, 79, 79, 82, 82, 82, 82, 114, 114, 120, 120, 125, 125, 136, 136, 152, 152, 156, 156, 194, 194, 200, 200, 215, 215, 225, 225], "q = (1/2, 0, 0)": [26, 26, 33, 33, 52, 52, 60, 60, 65, 65, 74, 74, 76, 76, 88, 88, 102, 102, 104, 104, 131, 131, 140, 140, 161, 161, 162, 162, 195, 195, 202, 202, 215, 215, 225, 225], "q = (0, 1/2, 1/2)": [27, 27, 33, 33, 34, 34, 44, 44, 63, 63, 65, 65, 67, 67, 78, 78, 102, 102, 115, 115, 124, 124, 140, 140, 148, 148, 157, 157, 193, 193, 195, 195, 219, 219, 227, 227]}, "dispersion_cm-1": {"(ζ, 0, 0)": {"ζ = 0": [0, 0, 0, 28, 32, 37, 38, 38, 42, 60, 64, 64, 73, 74, 77, 96, 102, 103, 120, 123, 125, 134, 136, 137, 143, 149, 150, 150, 187, 191, 195, 196, 215, 219, 228, 240], "ζ = 1/4*": [23, 24, 25, 29, 34, 42, 42, 48, 56, 64, 69, 74, 84, 90, 91, 96, 98, 102, 110, 115, 123, 133, 133, 144, 149, 151, 157, 158, 186, 188, 202, 203, 215, 218, 221, 235], "ζ = 1/2": [26, 26, 33, 33, 52, 52, 60, 60, 65, 65, 74, 74, 76, 76, 88, 88, 102, 102, 104, 104, 131, 131, 140, 140, 161, 161, 162, 162, 195, 195, 202, 202, 215, 215, 225, 225]}, "(0, ζ, 0)": {"ζ = 0": [0, 0, 0, 28, 32, 37, 38, 38, 42, 60, 64, 64, 73, 74, 77, 96, 102, 103, 120, 123, 125, 134, 136, 137, 143, 149, 150, 150, 187, 191, 195, 196, 215, 219, 228, 240], "ζ = 1/4*": [9, 12, 19, 25, 30, 37, 38, 39, 42, 54, 63, 63, 73, 74, 81, 93, 103, 106, 120, 123, 125, 130, 136, 137, 144, 148, 150, 150, 187, 190, 195, 196, 217, 219, 229, 237], "ζ = 1/2": [18, 18, 22, 22, 35, 35, 41, 41, 41, 41, 62, 62, 73, 73, 87, 87, 106, 106, 122, 122, 123, 123, 137, 137, 146, 146, 150, 150, 189, 189, 195, 195, 219, 219, 232, 232]}, "(0, 0, ζ)": {"ζ = 0": [0, 0, 0, 28, 32, 37, 38, 38, 42, 60, 64, 64, 73, 74, 77, 96, 102, 103, 120, 123, 125, 134, 136, 137, 143, 149, 150, 150, 187, 191, 195, 196, 215, 219, 228, 240], "ζ = 1/4*": [21, 22, 33, 33, 33, 36, 38, 39, 45, 54, 59, 64, 70, 70, 86, 93, 98, 99, 118, 120, 125, 138, 138, 138, 139, 149, 150, 155, 188, 194, 195, 195, 216, 219, 226, 235], "ζ = 1/2": [18, 29, 31, 32, 36, 38, 39, 47, 58, 61, 64, 66, 67, 68, 76, 83, 98, 104, 110, 116, 122, 138, 140, 140, 141, 147, 149, 161, 191, 194, 195, 195, 216, 222, 222, 229]}}, "density_of_states": {"bin_width_cm-1": 20, "percent_of_modes": [2, 13, 10, 12, 8, 9, 10, 12, 1, 8, 9, 6]}, "mean_frequency_cm-1": 114, "mean_frequency_by_element_cm-1": {"In": 96, "Se": 133}, "debye_temperature_of_the_mean_frequency_K": 220, "widest_gap_cm-1": 22, "branch_groups": [{"branches": 28, "range_cm-1": [0, 164], "kinetic_energy_percent": {"In": 56, "Se": 44}}, {"branches": 4, "range_cm-1": [186, 204], "kinetic_energy_percent": {"Se": 72, "In": 28}}, {"branches": 4, "range_cm-1": [212, 240], "kinetic_energy_percent": {"Se": 68, "In": 32}}], "zero_point_energy_meV_per_atom": 21.3, "vibrational_free_energy_meV_per_atom": {"50 K": 19, "100 K": 11, "200 K": -18, "298 K": -60, "600 K": -231, "1000 K": -518}, "vibrational_entropy_J_per_K_mol_atoms": {"50 K": 9.6, "100 K": 20.7, "200 K": 35.7, "298 K": 45.1, "600 K": 62.3, "1000 K": 75.0}, "isochoric_heat_capacity_J_per_K_mol_atoms": {"50 K": 12.3, "100 K": 19.4, "200 K": 23.2, "298 K": 24.1, "600 K": 24.7, "1000 K": 24.9}, "isochoric_specific_heat_at_298_K_J_per_g_K": 0.249, "mean_on_site_force_constant_N_per_m": {"In": 88, "Se": 99}, "rms_displacement_along_one_axis_at_298_K_Å": null, "rms_displacement_along_one_axis_at_0_K_Å": null, "rms_displacement_by_axis_at_298_K_Å": null}, "measured": ["Measured on InSe (hexagonal): Debye temperature 190 K.", "Measured on InSe (phase not stated): heat capacity 12.023 cal/(mol K) (298 K).", "Measured on InSe (P63/mmc): heat capacity 49.42 J/(mol K) (298.15 K, adiabatic calorimetry).", "Measured on InSe (phase not stated): heat capacity 50.3 J/(mol K) (298.15 K).", "Measured on InSe (gamma (layered), R3m): highest zone-centre phonon 227 cm⁻¹ (Raman).", "Measured on InSe (γ (3R), R3m): highest zone-centre phonon 225 cm⁻¹ (single crystal, A1 nonpolar mode, Raman scattering).", "Measured on InSe (phase not stated): standard entropy 83.9 J/(mol K) (powder, 298.15 K, third-law, low-temperature calorimetry).", "Measured on InSe (rhombohedral, R3m): standard entropy 81.6 J/(mol K) (298 K)."], "ground_state": {"method": "r²SCAN+rVV10", "program": "dft", "energy_above_hull_meV_per_atom": 72, "magnetic_order": "none"}, "notes_on_the_results": {"notes": ["No mode is imaginary at the wavevectors that were calculated. Between them the interpolation dips to 3i cm⁻¹ in a few modes, which is probably its own error.", "The zone's boundary is listed only where a wave doubles the cell. The softest mode there has 62% of its kinetic energy on In and 38% on Se, and moves the atoms mostly along a.", "The displacements are unsettled and may be far off, and the sums at 50 to 200 K are less sure than the rest, since they rest on the longest waves, which the interpolation makes too soft.", "The dispersion's lines are in the reciprocal axes of the conventional cell, and run from Γ up to the wave that doubles the primitive cell. A point with * is interpolated, which is least sure for the lowest branches, and can make a real mode imaginary. On a superlattice under 10 Å across, a low mode with * can be off by half or more, as one was in our test of HfVGe. Here the interpolation may well make the lowest modes too soft.", "The remaining notes are on the crystal's structure and ground state.", "The crystal lies 72 meV per atom above another structure of this formula, one from the Materials Project in space group R3m."]}, "run_times": {"this_property": ["r²SCAN+rVV10 single point, 83 runs: from 14 s (12 atoms, 192 k-points) to 4.4 min (24 atoms, 240 k-points) on 16 vCPUs, summing to 94 min.", "phonopy, phonon spectrum and thermal properties from given force constants (12 atoms): 1 s on 4 vCPUs (AMD EPYC).", "phonopy, phonon density of states from given force constants (12 atoms): 1 s on 4 vCPUs (AMD EPYC).", "phonopy, phonon dispersion from given force constants (12 atoms): 1 s on 4 vCPUs (AMD EPYC).", "Together these used 25 vCPU-hours."]}}